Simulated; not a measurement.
{"formula": "Sr3BiO6", "space_group": "P2_1/c", "property": "surface energy and work function", "of": {"face": "(1 0 -1)", "termination": "O, with O at 0.60 Å and O at 1.19 Å beneath it as cut"}, "method": {"name": "r²SCAN on a slab", "program": "dft", "known_error": "In our r²SCAN tests on four faces of Fe and Ni, work functions were 0.25 to 1.0 eV too low, and Fe's mean surface energy matched measurement; other magnets' are untested."}, "notes": ["The slab was started in the crystal's magnetic order, and no other was tried at the face.", "The surface stress is rough: in our test on one face of a metal, it went from 0.8 to 1.9 N/m with the mesh and the thickness.", "The cut isn't flat, but goes round some atoms.", "The slab is bare and stoichiometric. A learned potential (PET-OMat) chose its cut and starting positions, from which r²SCAN relaxed it, with its middle held. A reconstruction may have been missed, and no other thickness was tried.", "The values leave out spin–orbit coupling.", "The remaining notes are on the crystal's structure and ground state.", "r²SCAN can give a metal moments that are too large, or that the real one lacks, and can choose the wrong order."], "caution": "Some of these results are doubtful; see the notes after them.", "structure": {"cell": {"a": 6.005, "b": 6.266, "c": 10.407, "beta": 124.75}, "sites": [["Sr", "2a", 0, 0, 0], ["Sr", "4e", 0.2226, 0.0543, 0.7432], ["Bi", "2d", 0.5, 0, 0.5], ["O", "4e", 0.1687, 0.1842, 0.4471], ["O", "4e", 0.2456, 0.7274, 0.4246], ["O", "4e", 0.3955, 0.0614, 0.2728]], "relaxed_in": "r²SCAN", "starting_structure": "a calculated one from the Alexandria database", "slab": {"atoms": 40, "thickness_A": 12.0, "surface_cell": {"a": 6.27, "b": 8.55, "gamma": 90.0}}}, "values": {"surface_energy_J_per_m2": 0.45, "work_function_eV": null, "tensile_surface_stress_averaged_over_directions_N_per_m": 0.3, "outer_atoms_move_out_from_slab_middle_A": {"O": -0.57}}, "ground_state": {"method": "r²SCAN", "program": "dft", "energy_above_hull_meV_per_atom": 81, "magnetic_order": "ferromagnetic", "kind_of_order_is_decided_in_this_method": false}, "notes_on_the_results": {"notes": ["The crystal has next to no gap, but the slab has one of 0.72 eV, and its Fermi level is taken at the middle of that. So its levels are unreliable, and aren't given as values.", "By its gap, even the slab's middle seems to have lost the crystal's carriers. So the surface energy and stress may depend on the slab's thickness, and needn't be a thick crystal's.", "Relaxing forms new O–O bonds of 1.34 Å.", "It moves O atoms by up to 1.5 Å, so the values are of a face that has rearranged, and may no longer end as it was cut.", "The cut breaks 11.2 Sr–O (2.50 to 2.84 Å) and 7.5 Bi–O (2.08 to 2.12 Å) bonds per nm², besides 3.7 Sr–O (3.28 Å) contacts, for the two new faces together.", "The remaining notes are on the crystal's structure and ground state.", "The magnetic order is undecided, since the lowest states are too close to rank with confidence.", "The crystal's carriers and moments are those of holes in its anions' p bands. A functional without exact exchange spreads such holes too far, and so can a hybrid on the same symmetric structure. A real crystal would probably trap them, on single anions or in bonds between two, and not be a magnetic metal."]}, "run_times": {"this_property": ["The learned potential PET-OMat, first guess at the structure, which DFT may not use (20 atoms): 15 s on 4 vCPUs (AMD EPYC).", "The learned potential PET-OMat, screening and relaxations of candidate slabs, 3 runs (at most 96 atoms): from 2.6 min (1 face) to 7.7 min (14 faces) on 16 vCPUs (AMD EPYC), summing to 13 min.", "r²SCAN relaxation in a fixed cell, 3 runs (spin-polarised, cell with vacuum): from 3.0 min (40 atoms, 30 k-points, 6 steps) to 26 min (80 atoms, 18 k-points, 14 steps) on 16 vCPUs (Intel Xeon), summing to 37 min.", "r²SCAN single point, 6 runs (spin-polarised): from 44 s (20 atoms, 693 k-points) to 13 min (80 atoms, 35 k-points, cell with vacuum) on 16 vCPUs, summing to 33 min.", "r²SCAN single point with band energies (40 atoms, 63 k-points, bands at 16 k-points, spin-polarised, cell with vacuum): 2.4 min on 16 vCPUs (AMD EPYC).", "Together these used 23 vCPU-hours.", "These runs were for 3 cuts of its faces together."]}}